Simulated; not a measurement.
{"formula": "W", "space_group": "Pm-3n", "property": "optical response and colour of a metal", "method": {"name": "r²SCAN", "program": "dft", "known_error": "In our tests on 21 metals, its reflectance near 633 nm missed the measured one by 4 percentage points in the median, but by 19 to 28 in copper, TiN and AuAl₂, and in an earlier test by 38 in VN."}, "notes": ["The spectrum is that of independent particles, without local fields or spin–orbit coupling. The free electrons' damping isn't calculated, but taken as 0.1 eV. The transitions between bands are smeared by 0.1 eV, and their lifetimes, which would smooth peaks and dips, are left out.", "A reflectance is a flat surface's at normal incidence, and the colour is that of its mirror reflection in daylight. They and ε are means over polarisations. The film is free-standing and has that mean ε, and the sunlight is AM1.5G. The sphere is far smaller than the wavelength, and a value for a range is a mean over photon energy.", "The lowest plasmon is taken as the first energy at which ε₁ rises through zero with an ε₂ under 2, or under 5 if that zero is sharp.", "The remaining notes are on the crystal's structure and ground state.", "A real form can lie above another if it is made at high pressure or temperature. DFT can also misrank two forms, as r²SCAN puts rutile above anatase, and hcp Co above bcc."], "values": {"unscreened_plasma_energy_of_free_electrons_eV": 4.43, "lowest_plasmon_eV": null, "interband_onset_eV": null, "reflectance_percent": {"450 nm": 56, "550 nm": 62, "633 nm": 64, "650 nm": 64}, "permittivity_at_633_nm": {"ε1": -3.4, "ε2": 35}, "interband_ε2": {"0.5 eV": 80, "0.75 eV": 69, "1 eV": 67, "1.25 eV": 53, "1.5 eV": 44, "2 eV": 34, "3 eV": 24, "5 eV": 14}, "plasmonic_quality_−ε1/ε2_at_633_nm": 0.1, "colour_CIELAB": {"L*": 83, "a*": 1, "b*": 5, "C*": 5}, "sunlight_absorbed_by_an_opaque_piece_percent": 35, "daylight_through_a_10_nm_film_percent": 14, "absorption_of_a_small_sphere_in_water_um2_per_um3": {"400 to 700 nm": 9.9, "700 to 1350 nm": 3.0}, "mean_interband_ε2_from_800_to_2500_nm": 61}, "measured": ["Measured on W (Im-3m): plasma energy 6.41 eV (Drude fit by eye to infrared optical constants).", "Measured on W (Im-3m): plasma energy 6.2 eV (295 K, Drude fit).", "Measured on W (Im-3m): plasma energy 6.4 eV."], "structure": {"cell": {"a": 5.054}, "sites": [["W", "2a", 0, 0, 0], ["W", "6c", 0.25, 0, 0.5]], "relaxed_in": "r²SCAN", "starting_structure": "a calculated one from the Open Quantum Materials Database"}, "ground_state": {"method": "r²SCAN", "program": "dft", "energy_above_hull_meV_per_atom": 111, "magnetic_order": "none"}, "notes_on_the_results": {"notes": ["The mean ε₁ first rises through zero at 0.69 eV, but with an ε₂ of 76 that is too damped to count as a plasmon. The mean ε has no plasmon up to 24 eV.", "Up to 8 eV, the mean ε₂ of the transitions between bands has a local peak of 16 at 6.0 eV. It is already over 1 at 0.3 eV, the lowest energy that is looked at, so no onset is given.", "The absorption of a small sphere of it in water has no strong, clear peak between 0.5 and 5 eV, but rises to 35 μm² per μm³ by 5 eV. The sphere's plasmon needs ε₁ near −3.5 and a small ε₂.", "The remaining notes are on the crystal's structure and ground state.", "The crystal lies 111 meV per atom above another structure of this formula, a measured one (COD 9006486) in space group Im-3m."]}, "run_times": {"this_property": ["r²SCAN single point with independent-particle optics (8 atoms, 500 k-points, 80 empty bands): 2.1 min on 4 vCPUs (AMD EPYC)."]}}